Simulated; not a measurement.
{"formula": "Ca11SnSb9", "space_group": "Iba2", "property": "band gap", "method": {"name": "HSE06, without phonons or spin–orbit coupling", "program": "dft", "known_error": "In our tests HSE06 closed several narrow gaps, of up to 0.3 eV, and an optical one of 0.75 eV. A zero can also be false where the real crystal has a lower symmetry."}, "values": {"band_gap_eV": 0.0, "band_gap_with_spin_orbit_eV": null}, "structure": {"cell": {"a": 11.898, "b": 12.504, "c": 16.731}, "sites": [["Ca", "4a", 0, 0, 0], ["Ca", "8c", 0.0727, 0.2779, 0.027], ["Ca", "8c", 0.0815, 0.271, 0.3432], ["Ca", "8c", 0.1665, 0.1766, 0.6848], ["Ca", "8c", 0.1827, 0.4468, 0.554], ["Ca", "8c", 0.185, 0.4433, 0.8144], ["Sn", "4a", 0, 0, 0.2937], ["Sb", "4b", 0, 0.5, 0.433], ["Sb", "8c", 0.0337, 0.3911, 0.1872], ["Sb", "8c", 0.1354, 0.1169, 0.1784], ["Sb", "8c", 0.1621, 0.1554, 0.8752], ["Sb", "8c", 0.175, 0.1755, 0.5017]], "relaxed_in": "r²SCAN+rVV10", "starting_structure": "a guess, made by putting other elements into another crystal's structure, and relaxing or resizing it with learned potentials"}, "ground_state": {"method": "r²SCAN+rVV10", "program": "dft", "energy_above_hull_meV_per_atom": 2, "band_gap_eV": 0.0, "band_gap_with_spin_orbit_eV": 0.0, "magnetic_order": "none"}, "notes_on_the_results": {"notes": ["HSE06 with spin–orbit coupling wasn't run, since it would probably need more memory than a run is given here.", "The remaining notes are on the crystal's structure and ground state.", "The ground state's Fermi level lies about 0.1 eV above a gap of about 0.7 eV, with 2 electrons between them for every 42 atoms."]}, "run_times": {"this_property": ["HSE06 single point with band energies (42 atoms, 4 k-points, bands at 5 k-points): 92 s on 32 vCPUs (AMD EPYC)."]}}